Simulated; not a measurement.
{"title": "Ni dissolved in Ti", "series": ["Guests in Ti, between the sites", "Guests in Ti, on the host's site", "Ni in elemental metals, between the sites", "Ni in elemental metals, on the host's site"], "method": "Plane-wave PAW DFT in our DFT code, in a neutral periodic cell of the ideal crystal, of fixed size, at 0 K, with no zero-point energy or spin–orbit coupling. The learned potential PET-OMat-S 1.0 proposed starting structures, and gives none of the values. r²SCAN relaxed them with quicker settings: a 2×2×2 k-mesh, a smearing of 0.2 eV, coarser grids, larger cores for a host's late metals, and plane waves that fade out around 390 eV. r²SCAN's energies are single points at those structures, on a 6×6×5 mesh (interpolated from a coarser one) with that cutoff at 510 eV and a search for lower electronic and magnetic states, and are extrapolated from a smearing of 0.1 eV to none. PBEsol, RPBE and optB86b-vdW gave single points on the coarse mesh, with spin only where r²SCAN has moments and with those structures stretched to each one's own lattice, and take r²SCAN's correction for the mesh. As a second code, VASP repeated r²SCAN's single points on the coarse mesh, at 600 eV and with its own PAW datasets, and takes the same correction. It's left out where its run seems to have lost the guest's moment, or didn't converge.", "definitions": "A solution energy is that of putting one guest atom in the crystal, and is positive where that costs energy. The guest comes from face-centred cubic Ni, whose atoms' moments, in μB, are 0.7 in r²SCAN, 0.6 in PBEsol, 0.7 in RPBE and 0.6 in optB86b-vdW. A removed host atom joins the host. A relaxation volume is by how much the defect would swell the crystal at a fixed shape (which the bulk modulus also assumes), from the cell's pressure. The strain energy is roughly what that swelling would take off the solution energy, and hasn't been taken off. A route's highest saddle includes the making of any vacancy, and so is its activation energy in equilibrium, along its easiest direction. Routes and sites that aren't listed aren't compared, and may be lower.", "known_errors": "These solution energies haven't been checked against measurements. Fast diffusers' activation energies in Ti and Zr were on average 24% off the measured ones. That misses our mark for the values. In metals, solutes' activation energies by vacancies were on average 6% off the measured ones, and their differences 74%. That misses our mark for the differences. In tests, a final mesh 1.6 times as dense moved 9 solution energies by 0.03 eV on average (0.9% of their size, and 0.06 eV at most). Cells of twice the size moved 15 solution energies by 0.05 eV on average (1.4% of their size, and 0.19 eV at most). VASP in our DFT code's place moved 9 solution energies by 0.01 eV on average (0.3% of their size, and 0.03 eV at most).", "doubts": ["Some of these results are doubtful; see the notes after them."], "host": {"name": "Ti", "structure": "hexagonal close-packed", "space_group": "P6_3/mmc (194)", "r²SCAN lattice constants, Å": [2.936, 2.936, 4.639], "r²SCAN bulk modulus, GPa": 117, "supercell": "96 sites, at least 11.74 Å from their images"}, "sites": {"on the Ti site": {"solution energy, eV": {"r²SCAN": 0.04, "PBEsol": -0.11, "RPBE": -0.08, "optB86b-vdW": -0.14, "r²SCAN in VASP": 0.02}, "agreement": "r²SCAN, PBEsol, RPBE and optB86b-vdW put it from -0.14 to 0.04 eV, and differ on its sign.", "in r²SCAN": {"guest's nearest atoms' distances, Å": {"Ti": [2.78, 2.78, 2.78, 2.78, 2.79, 2.79, 2.9, 2.9, 2.9, 2.91, 2.92, 2.92]}, "guest's moment, μB": 0.0, "relaxation volume, Å³": -8.6, "those distances in the perfect crystal, Å": {"Ti": [2.87, 2.87, 2.87, 2.87, 2.87, 2.87, 2.94, 2.94, 2.94, 2.94, 2.94, 2.94]}, "guest's distance from the site, Å": 0.01, "largest move of a host atom, Å": 0.09, "strain energy of the fixed cell, eV": 0.02, "atoms around the guest (x y z from it, Å)": "Ti -1.42 -0.81 2.25; Ti 1.41 -0.82 -2.26; Ti -1.43 -0.81 -2.25; Ti 1.42 -0.81 2.26; Ti 0.00 1.64 -2.25; Ti -0.01 1.64 2.25; Ti 1.39 -2.54 0.00; Ti 2.90 0.07 0.00; Ti -1.41 -2.54 0.00; Ti 1.50 2.49 0.00; Ti -2.91 0.07 0.00; Ti -1.52 2.49 0.00"}}, "added, as an interstitial": {"solution energy, eV": {"r²SCAN": 1.2, "PBEsol": 1.12, "RPBE": 1.2, "optB86b-vdW": 1.11, "r²SCAN in VASP": 1.17}, "agreement": "r²SCAN, PBEsol, RPBE and optB86b-vdW put it from 1.11 to 1.20 eV, a spread of 7% of r²SCAN's value.", "in r²SCAN": {"form": "The guest lies off the sites, 1.35 Å from the nearest. Empty or shared site: Ti (1.4 Å from the guest). An atom of Ti lies off the sites, 2.17 Å from the guest.", "guest's nearest atoms' distances, Å": {"Ti": [2.17, 2.31, 2.31, 2.4, 2.4]}, "guest's moment, μB": 0.0, "relaxation volume, Å³": 13.7, "atoms around the guest (x y z from it, Å)": "Ti 1.57 -0.90 -1.19; Ti -2.14 -0.53 -0.70; Ti -0.61 2.12 -0.70; Ti -0.51 -1.45 1.84; Ti 1.01 1.17 1.84; Ti -1.97 1.14 1.67; Ti -0.41 -3.01 -0.58; Ti 2.40 1.87 -0.57; Ti 2.36 -1.36 1.51; Ti -0.54 -1.43 -2.95; Ti 0.97 1.18 -2.96", "strain energy of the fixed cell, eV": 0.04}}}, "compared": {"lowest of these sites": {"r²SCAN": "Ti site", "PBEsol": "Ti site", "RPBE": "Ti site", "optB86b-vdW": "Ti site", "r²SCAN in VASP": "Ti site"}, "each route's highest saddle over the guest on its lowest site, eV": {"as an interstitial": {"r²SCAN": 1.22, "PBEsol": 1.35, "RPBE": 1.4, "optB86b-vdW": 1.38, "r²SCAN in VASP": 1.21}, "by vacancies": {"r²SCAN": 3.08, "PBEsol": 2.95, "RPBE": 2.71, "optB86b-vdW": 2.86, "r²SCAN in VASP": 3.08}}, "lowest of these routes": {"r²SCAN": "as an interstitial", "PBEsol": "as an interstitial", "RPBE": "as an interstitial", "optB86b-vdW": "as an interstitial", "r²SCAN in VASP": "as an interstitial"}}, "notes_on_the_results": {"doubts": ["The route by vacancies has doubts, which its own record lists."]}, "run_times": ["r²SCAN relaxation of the perfect supercell, in our DFT code (96 atoms): 96 s on 16 vCPUs (AMD EPYC).", "r²SCAN single points at the full cutoff, on the fine mesh with a search for lower electronic states, and on the coarse mesh, in our DFT code, 6 runs (96 to 97 atoms): 629 to 1,632 s each on 16 vCPUs (AMD EPYC, Intel Xeon).", "single points in PBEsol, RPBE, optB86b-vdW, in our DFT code, 3 runs (96 to 97 atoms): 228 to 1,016 s each on 8 vCPUs (AMD EPYC).", "relaxations of a reference crystal or molecule in each functional, in our DFT code, 4 runs (1 to 2 atoms): 7 to 18 s each on 8 vCPUs (AMD EPYC).", "a search for single sites' forms with the learned potential PET-OMat-S 1.0, which only proposes structures (96 atoms): 48 s on 4 vCPUs (AMD EPYC).", "r²SCAN relaxations of one site, in our DFT code (96 atoms): 476 s on 8 vCPUs (AMD EPYC).", "a search for forms and paths with the learned potential PET-OMat-S 1.0, which only proposes structures (97 atoms): 266 s on 8 vCPUs (AMD EPYC).", "a stretch of the search for the lowest path, which is many r²SCAN relaxations and elastic bands, in our DFT code, 7 runs (97 atoms): 3 to 5,535 s each on 16 vCPUs (AMD EPYC, Intel Xeon)."]}